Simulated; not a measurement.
{"material": "amorphous SiO₂/largely crystalline HfO₂ with an oxide layer of 75% Zr and 25% Pm", "family": "dipole layers between amorphous silica and largely crystalline hafnia", "design": {"dopant": "Zr", "codopant": "Pm", "share": 25}, "added_cations_1e14_per_cm2": {"Pm": 1.81, "Zr": 5.44}, "method": "Learned potentials made this structure. NEP89 quenched the two films, and PET-MAD relaxed them, and then, with every mass set to 25 u, melted the middle of the stack at 5000 K, held it at 3200 K for 4.5 ps, cooled it to 1400 K in 9 ps and then to 100 K, and relaxed it. r²SCAN in our DFT code at 500 eV (PAW, Γ point, dipole correction) then relaxed it for up to 12 steps, towards 0.12 eV/Å. Atoms tagged 0 stayed where the potentials put them, and those tagged 2 moved as one body. The undoped stacks' and crystalline oxides' values were calculated beforehand in our DFT code, with the same PAW files. A threshold shift is the vacuum step of a blank, which is the same stack with a layer of HfO₂, less this stack's. The learned potential is poor for open 4f shells, so it melted La in place of Pm, and only the DFT relaxation tells the two apart. There Pm is trivalent, with its 4f electrons held in the core, so their levels are left out of the gap.", "check_against_measurements": "This method missed its check: for six elements, differences between mean shifts were 0.32 V off, where 0.25 was allowed and predicting no change gives 0.44. That supports a large change's direction, and not its size. The other quantities are unchecked. No measured shift was compared for Pm. No measured shift was compared for Zr.", "limits": "There is no silicon channel, gate metal or fixed charge, and the layer was put at the interface by hand. The potentials have no explicit long-range electrostatics. PET-MAD's energies favour large dipoles more than r²SCAN's do, so it probably exaggerates differences between layers. The slab's free faces can set its gap. The melt's height is fixed by an assumed volume for each oxide, which the added thickness mostly repeats.", "note": "This is one small glass. Its step scatters from glass to glass by 0.6 to 1.2 V, depending on the layer, so only the mean of many is a prediction. A state's shares are as our DFT code divides it among the atoms, and another division would give other shares.", "caution": "Some of these results are doubtful; see the notes after them.", "zero_of_the_shifts": "The blank only adds HfO₂ to HfO₂, which should shift nothing, yet its vacuum step lies 0.26 ± 0.05 V from that of the stack with no layer, for an unknown cause. So the zero of these shifts is unsure by about that much, and those from the blank were mostly more negative than the measured ones. This layer's mean shift is negative from the blank and positive from the stack with no layer, so the calculation doesn't show which way it moves a threshold.", "threshold_shift_of_all_cells_V": {"mean": -0.224, "standard_error": 0.069, "cells": 126, "mean_from_the_stack_with_no_layer": 0.037}, "r2SCAN": {"vacuum_step_hafnia_less_silica_eV": -0.392, "slab_gap_eV": 4.36, "highest_filled_state_shares": {"O": 0.95, "Si": 0.0, "Hf": 0.01, "Zr": 0.03, "Pm": 0.01}, "lowest_empty_state_shares": {"O": 0.66, "Si": 0.19, "Hf": 0.03, "Zr": 0.1, "Pm": 0.02}, "threshold_shift_V": -0.559, "largest_force_left_eV_per_angstrom": 0.117, "dopants": {"Pm": {"effective_coordination_number": 5.43, "oxygen_bond_angstrom": 2.383, "share_of_its_oxygens_on_Si": 0.17, "share_of_its_oxygens_on_Hf": 0.58}, "Zr": {"effective_coordination_number": 4.62, "oxygen_bond_angstrom": 2.034, "share_of_its_oxygens_on_Si": 0.26, "share_of_its_oxygens_on_Hf": 0.61}}, "Si_O_Si_bridges": 44, "oxygens_on_one_Si": 8, "O_O_bonds": 0}, "structure_from_the_learned_potentials": {"cell_angstrom": [10.5, 10.5, 29.0], "elements": "O O O O Si O O Si O O O Si O O Si O O Si O O O O O O O O O O Si O Si O Si O O Si O Si O O O O Si O Si O O Si O O Si Si Si O O Si O O O O O Si Si O Si Si O Si Si Si O O O O O O O O O O Hf Hf Hf Hf Hf O Hf O O Hf Hf O O O O O O O O Hf O O O Hf Hf O Hf O O Hf Hf O Hf O O Hf O O O O O O Hf O O Hf Hf Hf O O Hf Hf Hf O Hf O O O O O O O O O Zr O O Zr O O O O O Zr Pm O O O O O O Zr Zr Zr O Pm O", "tags": "01000010101100001000110010110110011101110110101010101000111111100011011021212121222121112212122222112212122111122221211112211211211122221111122111111111111111111111111", "positions_angstrom": [[1.927, 1.31, 7.514], [7.422, 8.9, 12.343], [3.949, 4.829, 5.743], [0.362, 1.265, 5.394], [1.901, 1.433, 5.882], [4.692, 8.739, 5.259], [5.445, 7.183, 11.792], [2.369, 4.428, 5.873], [9.691, 9.931, 11.405], [0.579, 6.617, 7.317], [10.184, 1.995, 12.372], [4.896, 6.626, 10.373], [9.398, 4.539, 7.094], [5.057, 4.369, 7.944], [8.849, 8.543, 5.939], [2.846, 0.21, 5.367], [2.42, 6.901, 12.977], [0.757, 1.27, 8.631], [10.086, 7.746, 5.218], [2.122, 8.178, 5.738], [6.191, 1.109, 14.451], [5.945, 7.959, 14.322], [7.41, 8.107, 5.306], [7.438, 3.297, 8.32], [5.633, 2.61, 10.006], [5.612, 6.641, 6.553], [4.998, 7.836, 9.3], [0.51, 6.386, 11.43], [5.364, 5.053, 6.513], [7.587, 6.384, 13.185], [3.47, 1.025, 12.804], [6.166, 9.104, 7.377], [8.04, 3.655, 6.842], [2.153, 1.33, 11.895], [0.14, 4.933, 9.405], [8.91, 7.996, 9.07], [9.86, 1.13, 7.826], [0.479, 9.405, 10.496], [1.448, 3.889, 12.106], [0.763, 2.373, 9.863], [2.357, 2.89, 5.32], [7.883, 9.034, 9.742], [6.563, 7.61, 12.875], [6.804, 4.389, 6.032], [0.992, 2.438, 11.515], [1.598, 4.3, 7.329], [1.711, 8.702, 11.304], [5.981, 8.136, 6.07], [7.232, 0.686, 11.004], [1.528, 5.65, 5.118], [5.702, 1.069, 10.532], [9.491, 1.085, 6.239], [6.058, 3.892, 9.123], [8.904, 10.156, 5.787], [3.611, 9.394, 7.565], [0.962, 7.053, 5.8], [4.738, 0.93, 11.796], [10.428, 8.246, 9.538], [8.649, 6.541, 9.729], [1.103, 10.456, 9.498], [5.796, 5.265, 10.073], [8.046, 9.799, 11.156], [2.044, 7.106, 11.416], [8.875, 8.168, 7.513], [4.966, 9.235, 8.456], [0.256, 5.11, 7.832], [3.231, 6.459, 10.519], [8.3, 4.912, 13.007], [3.306, 9.262, 5.966], [9.779, 5.671, 10.529], [5.203, 0.03, 9.387], [8.444, 2.309, 6.019], [2.57, 6.556, 23.82], [2.65, 10.468, 20.11], [2.566, 1.307, 23.822], [2.458, 7.776, 19.556], [6.068, 8.996, 23.878], [6.068, 5.122, 15.642], [4.315, 1.347, 21.868], [0.202, 9.421, 14.218], [9.569, 5.185, 22.348], [4.318, 2.6, 23.452], [0.819, 7.849, 23.45], [2.531, 2.734, 15.601], [7.817, 7.849, 23.45], [9.805, 2.21, 18.792], [0.887, 6.441, 19.63], [9.616, 0.22, 20.287], [7.817, 1.349, 21.867], [0.818, 2.599, 23.451], [0.843, 1.166, 19.576], [2.569, 8.997, 23.882], [1.062, 6.869, 15.032], [0.82, 4.07, 22.062], [0.814, 1.348, 21.866], [2.569, 3.748, 23.88], [9.567, 6.553, 23.82], [7.816, 6.599, 21.865], [3.341, 10.076, 13.58], [2.79, 9.277, 18.228], [6.066, 6.556, 23.82], [9.568, 3.745, 23.873], [1.192, 5.117, 18.109], [2.571, 10.435, 22.353], [8.007, 1.461, 19.741], [6.068, 1.307, 23.822], [6.068, 5.186, 22.349], [4.693, 2.973, 18.848], [9.518, 5.732, 20.16], [7.655, 6.576, 19.752], [4.211, 1.322, 19.764], [7.818, 9.322, 22.062], [6.068, 10.436, 22.352], [9.569, 8.993, 23.873], [6.069, 3.747, 23.877], [5.911, 4.19, 17.64], [4.316, 6.597, 21.863], [4.555, 8.132, 18.189], [6.014, 7.915, 20.162], [2.422, 2.49, 20.01], [6.005, 5.377, 20.228], [4.318, 4.07, 22.063], [4.318, 7.848, 23.45], [4.411, 0.124, 18.085], [1.968, 2.488, 17.462], [7.819, 2.6, 23.451], [6.258, 9.279, 18.694], [1.087, 5.284, 13.52], [4.318, 9.32, 22.063], [2.604, 5.312, 20.243], [2.804, 3.935, 18.645], [4.371, 6.707, 19.68], [9.57, 10.435, 22.35], [0.822, 9.322, 22.064], [2.569, 5.185, 22.35], [7.818, 4.072, 22.061], [6.09, 0.373, 20.184], [4.214, 5.372, 18.132], [0.184, 7.422, 17.99], [7.04, 5.97, 17.871], [0.97, 10.268, 18.123], [9.569, 1.303, 23.823], [0.817, 6.596, 21.866], [8.133, 8.349, 18.944], [0.052, 5.94, 16.524], [2.762, 9.03, 16.147], [8.932, 7.15, 15.99], [5.831, 3.011, 14.654], [9.419, 4.316, 16.534], [7.706, 0.381, 18.122], [3.799, 2.248, 13.863], [7.265, 3.762, 13.377], [7.424, 3.134, 18.772], [10.225, 0.851, 14.038], [5.155, 10.005, 15.44], [9.217, 1.102, 15.721], [4.366, 3.278, 16.194], [9.675, 5.053, 13.862], [1.4, 1.342, 14.754], [6.711, 8.781, 16.722], [1.586, 4.387, 15.184], [6.993, 6.844, 15.955], [8.748, 2.602, 17.044], [1.96, 8.617, 14.397], [6.878, 2.818, 16.368], [9.378, 9.312, 17.234], [8.879, 4.748, 11.474]]}, "structure_after_r2SCAN": {"cell_angstrom": [10.5, 10.5, 29.0], "elements": "O O O O Si O O Si O O O Si O O Si O O Si O O O O O O O O O O Si O Si O Si O O Si O Si O O O O Si O Si O O Si O O Si Si Si O O Si O O O O O Si Si O Si Si O Si Si Si O O O O O O O O O O Hf Hf Hf Hf Hf O Hf O O Hf Hf O O O O O O O O Hf O O O Hf Hf O Hf O O Hf Hf O Hf O O Hf O O O O O O Hf O O Hf Hf Hf O O Hf Hf Hf O Hf O O O O O O O O O Zr O O Zr O O O O O Zr Pm O O O O O O Zr Zr Zr O Pm O", "tags": "01000010101100001000110010110110011101110110101010101000111111100011011021212121222121112212122222112212122111122221211112211211211122221111122111111111111111111111111", "positions_angstrom": [[1.927, 1.31, 7.514], [7.457, 8.84, 12.364], [3.949, 4.829, 5.743], [0.362, 1.265, 5.394], [1.901, 1.433, 5.882], [4.692, 8.739, 5.259], [5.464, 7.174, 11.77], [2.369, 4.428, 5.873], [9.706, 9.87, 11.385], [0.579, 6.617, 7.317], [10.29, 1.89, 12.404], [4.909, 6.618, 10.358], [9.398, 4.539, 7.094], [5.057, 4.369, 7.944], [8.849, 8.543, 5.939], [2.846, 0.21, 5.367], [2.472, 6.819, 12.919], [0.757, 1.27, 8.631], [10.086, 7.746, 5.218], [2.122, 8.178, 5.738], [6.191, 0.9, 14.533], [5.963, 7.835, 14.316], [7.41, 8.107, 5.306], [7.438, 3.297, 8.32], [5.667, 2.59, 10.013], [5.612, 6.641, 6.553], [4.996, 7.834, 9.288], [0.525, 6.332, 11.409], [5.364, 5.053, 6.513], [7.607, 6.283, 13.12], [3.559, 0.912, 12.787], [6.166, 9.104, 7.377], [8.04, 3.655, 6.842], [2.251, 1.237, 11.858], [0.184, 4.885, 9.394], [8.918, 7.938, 9.067], [9.86, 1.13, 7.826], [0.49, 9.362, 10.472], [1.526, 3.818, 12.078], [0.797, 2.33, 9.881], [2.357, 2.89, 5.32], [7.877, 8.939, 9.765], [6.598, 7.534, 12.868], [6.804, 4.389, 6.032], [1.077, 2.351, 11.532], [1.598, 4.3, 7.329], [1.729, 8.65, 11.264], [5.981, 8.136, 6.07], [7.288, 0.636, 10.961], [1.528, 5.65, 5.118], [5.76, 1.04, 10.514], [9.491, 1.085, 6.239], [6.061, 3.881, 9.127], [8.904, 10.156, 5.787], [3.611, 9.394, 7.565], [0.962, 7.053, 5.8], [4.826, 0.824, 11.78], [10.434, 8.191, 9.531], [8.683, 6.457, 9.672], [1.078, 10.414, 9.452], [5.811, 5.26, 10.06], [8.064, 9.734, 11.162], [2.056, 7.053, 11.376], [8.875, 8.168, 7.513], [4.966, 9.235, 8.456], [0.256, 5.11, 7.832], [3.25, 6.426, 10.474], [8.343, 4.81, 12.98], [3.306, 9.262, 5.966], [9.804, 5.604, 10.515], [5.229, 0.041, 9.349], [8.444, 2.309, 6.019], [2.633, 6.28, 23.77], [2.725, 10.206, 20.044], [2.629, 1.031, 23.773], [2.532, 7.526, 19.515], [6.13, 8.72, 23.829], [6.13, 4.959, 15.591], [4.378, 1.07, 21.819], [0.296, 9.27, 14.132], [9.631, 4.909, 22.299], [4.381, 2.323, 23.403], [0.882, 7.572, 23.4], [2.639, 2.62, 15.52], [7.88, 7.573, 23.4], [9.897, 2.015, 18.818], [0.953, 6.203, 19.584], [9.673, -0.046, 20.235], [7.88, 1.073, 21.818], [0.881, 2.322, 23.401], [0.891, 0.894, 19.551], [2.631, 8.72, 23.832], [1.131, 6.755, 15.001], [0.882, 3.794, 22.012], [0.877, 1.071, 21.817], [2.631, 3.472, 23.83], [9.629, 6.277, 23.771], [7.878, 6.322, 21.816], [3.453, 9.964, 13.567], [2.848, 9.035, 18.2], [6.129, 6.279, 23.77], [9.631, 3.468, 23.824], [1.28, 4.929, 18.048], [2.633, 10.159, 22.304], [8.085, 1.226, 19.711], [6.13, 1.03, 23.773], [6.13, 4.909, 22.3], [4.766, 2.739, 18.811], [9.585, 5.479, 20.104], [7.727, 6.325, 19.712], [4.277, 1.079, 19.702], [7.88, 9.046, 22.013], [6.131, 10.159, 22.303], [9.631, 8.717, 23.824], [6.131, 3.471, 23.827], [5.988, 3.97, 17.614], [4.378, 6.32, 21.814], [4.627, 7.914, 18.176], [6.097, 7.657, 20.132], [2.483, 2.22, 19.927], [6.079, 5.114, 20.166], [4.38, 3.793, 22.013], [4.38, 7.571, 23.401], [4.465, -0.097, 17.998], [2.049, 2.335, 17.348], [7.881, 2.323, 23.401], [6.345, 9.041, 18.674], [1.143, 5.199, 13.491], [4.381, 9.044, 22.014], [2.667, 5.059, 20.198], [2.873, 3.704, 18.6], [4.438, 6.465, 19.643], [9.632, 10.158, 22.301], [0.884, 9.045, 22.014], [2.631, 4.908, 22.3], [7.88, 3.795, 22.012], [6.157, 0.13, 20.128], [4.284, 5.144, 18.09], [0.26, 7.236, 17.967], [7.097, 5.761, 17.826], [1.005, 10.02, 18.069], [9.631, 1.026, 23.773], [0.88, 6.32, 21.816], [8.2, 8.102, 18.898], [0.126, 5.773, 16.488], [2.893, 8.852, 16.101], [8.989, 7.004, 16.0], [5.925, 2.819, 14.628], [9.535, 4.123, 16.515], [7.818, 0.14, 18.099], [3.89, 2.174, 13.788], [7.341, 3.629, 13.34], [7.511, 2.901, 18.732], [10.342, 0.704, 14.054], [5.162, 9.76, 15.484], [9.37, 0.88, 15.762], [4.48, 3.081, 16.164], [9.724, 4.975, 13.823], [1.552, 1.168, 14.713], [6.756, 8.612, 16.686], [1.658, 4.26, 15.115], [7.043, 6.666, 15.941], [8.86, 2.407, 17.047], [2.048, 8.482, 14.362], [7.033, 2.687, 16.312], [9.424, 9.076, 17.256], [8.913, 4.663, 11.439]]}, "notes_on_the_results": {"known_limit": "Where our DFT code holds a lanthanide's 4f shell in the core, it uses pslibrary's PAW files with an added f projector. That projector was set by agreement with VASP, so a repeat in VASP isn't wholly independent. "}, "run_times": ["melt and quench of 2 cells with the learned potential PET-MAD, 64 runs (167 atoms): 2,367 to 5,759 s each on 4 vCPUs (AMD EPYC, Intel Xeon).", "r²SCAN relaxation in our DFT code, 127 runs (167 atoms): 127 to 958 s each on 16 vCPUs (AMD EPYC, Intel Xeon).", "HSE06 single point in our DFT code, 4 runs (167 atoms): 510 to 1,216 s each on 16 vCPUs (AMD EPYC, Intel Xeon)."]}